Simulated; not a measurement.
{"formula": "MoRu5Si4", "space_group": "P4/mmm", "property": "relaxed structure and formation energy", "method": {"name": "r²SCAN", "program": "dft", "known_error": "On alloys and other crystals with few anions or none in our tests, it missed measured formation enthalpies by 0.05 eV per atom and volumes by 1.5% on average. Its competing phases and elements may have used any of our builds. Put on one zero, their energies agreed within 0.13 meV per atom in nine of ten, but about one magnetic run in fifty ended in another state."}, "notes": ["A learned potential took the relaxation's first steps, and DFT finished it. No distortion of lower symmetry was looked for, except any that an order of spins or orbitals brings, so the crystal may be unstable against one.", "The hull is built from a list of measured and predicted phases of these elements, in the same method. Most of those were relaxed by a learned potential and then loosely by DFT, which in a few left the potential's cell as it was.", "In our tests the cohesive energies of 22 transition metals missed by 0.4 eV per atom on average, and a compound carries its elements' errors in proportion.", "The states at the Fermi level are averaged over about 0.1 eV.", "A label such as Ru1 counts that element's sites, in the structure's order.", "The formation energy is relative to bcc Mo, hcp Ru and diamond Si.", "Our list of phases has no other structure of this formula, so none was compared."], "values": {"formation_energy_eV_per_atom": -0.549, "energy_above_hull_meV_per_atom": 0, "cohesive_energy_eV_per_atom": 6.13, "band_gap_eV": 0.0, "states_at_fermi_level_per_eV_per_atom": 0.26, "unenhanced_sommerfeld_coefficient_mJ_per_K2_per_mol_of_atoms": 0.61, "density_g_per_cm3": 9.28, "volume_Å3_per_atom": 12.77, "magnetic_order": "none", "dimensions_of_bonding": 3, "is_polar": false, "nearest_neighbours_Å": {"Ru–Si": 2.45, "Mo–Ru": 2.77}, "neighbours": {"Mo": "8 Ru at 2.77 Å and 4 Mo at 2.89 Å", "Ru1": "8 Si at 2.52 Å and 6 Ru (4 at 2.89 and 2 at 2.91 Å)", "Ru2": "4 Si at 2.45 Å, 4 Mo at 2.77 Å and 5 Ru (4 at 2.89 and 1 at 2.90 Å)", "Ru3": "8 Si (4 at 2.49 and 4 at 2.56 Å) and 6 Ru (4 at 2.89, 1 at 2.90 and 1 at 2.91 Å)", "Si1": "8 Ru (4 at 2.45 and 4 at 2.56 Å) and 5 Si (4 at 2.89 and 1 at 2.97 Å)", "Si2": "8 Ru (4 at 2.49 and 4 at 2.52 Å) and 6 Si (4 at 2.89, 1 at 2.95 and 1 at 2.97 Å)"}, "shortest_distances_of_other_pairs_Å": {"Mo–Si": 3.23}, "lowest_mixture_of_other_formulas": [{"formula": "MoRu3Si2", "space_group": "P4/mmm", "share_of_atoms": 0.6, "formation_energy_eV_per_atom": -0.476, "structure_is_from": "Alexandria"}, {"formula": "RuSi", "space_group": "P2_13", "share_of_atoms": 0.4, "formation_energy_eV_per_atom": -0.66, "structure_is_from": "the Materials Project"}], "energy_above_that_mixture_meV_per_atom": 0}, "structure": {"cell": {"a": 2.885, "c": 15.347}, "sites": [["Mo", "1a", 0, 0, 0], ["Ru", "1d", 0.5, 0.5, 0.5], ["Ru", "2h", 0.5, 0.5, 0.1217], ["Ru", "2h", 0.5, 0.5, 0.3107], ["Si", "2g", 0, 0, 0.2104], ["Si", "2g", 0, 0, 0.4038]], "relaxed_in": "r²SCAN", "before_relaxation": {"source": "a calculated one from the Alexandria database", "space_group": "P4/mmm", "cell": {"a": 2.913, "c": 15.424}, "sites": [["Mo", "1a", 0, 0, 0], ["Ru", "1d", 0.5, 0.5, 0.5], ["Ru", "2h", 0.5, 0.5, 0.1208], ["Ru", "2h", 0.5, 0.5, 0.3102], ["Si", "2g", 0, 0, 0.21], ["Si", "2g", 0, 0, 0.4036]]}}, "notes_on_the_results": {"notes": ["The relaxed crystal is itself among the listed phases, one from Alexandria.", "No lower state came from starting with parallel or opposed spins."]}, "run_times": {"relaxation_and_ground_state": ["The learned potential PET-MAD, first guess at the structure, which DFT may not use (10 atoms): 12 s on 4 vCPUs (AMD EPYC).", "r²SCAN single point, 9 runs: from 4 s (10 atoms, 288 k-points, light settings) to 21 s (20 atoms, 144 k-points, spin-polarised, light settings) on 4 vCPUs (AMD EPYC), summing to 89 s.", "r²SCAN single point (20 atoms, 144 k-points, spin-polarised, light settings): 13 s on 16 vCPUs (AMD EPYC).", "r²SCAN relaxation (10 atoms, 324 k-points, 4 steps): 8 s on 4 vCPUs (AMD EPYC).", "r²SCAN single point with band energies (10 atoms, 392 k-points, bands at 175 k-points): 8 s on 16 vCPUs (AMD EPYC).", "Together these used 13 vCPU-minutes."]}}